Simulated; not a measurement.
{"material": "Im-3m Mo(111) on P6/mmm VB₂(10-11)", "family": "joints between two conductors", "design": {"substrate": "VB2", "film": "Mo", "fit": 1}, "method": "One abrupt interface between two stoichiometric slabs in vacuum, at 0 K, with the film strained to the substrate. Indices are on the axes of each space group's standard setting. Each crystal was relaxed beforehand in r²SCAN+rVV10 in VASP. The learned potential PET-MAD ranked its faces and endings, and with D3 chose the arrangement, and but for magnetic metals and some other magnets set the film's thinning and inner displacements and each slab's far face, which DFT holds as they are. r²SCAN+rVV10 in our DFT code (PAW, 480 eV, dipole correction) relaxed up to 6 Å on each side of the interface, and the same atoms of each slab alone, for up to three pairs of endings. The values are those of the pair with the highest work of separation less the cost of its two cuts, which is the potential's less what the bare slabs gain in DFT.", "check_against_measurements": {"summary": "The works were compared with published values for 30 pairs. The 6 pairs of solid elements, whose values rest on estimated surface energies, were 0.27 J/m² off (root mean square), but the 24 of a metal on a carbide, nitride or boride, mostly measured as liquid drops and then raised by 28% (the median by which the solid metals' calculated surface energies exceed their liquids' measured surface tensions), were 1.3 J/m² too high on average, and their differences hardly beat predicting none (1.15 against 1.26 J/m²). The work functions of 41 faces, nearly all of elements, were 0.31 eV off, and 0.11 eV too low on average. Works between other compounds, and the distance, are unchecked. About a fifth of the library was added after this comparison: most of its magnets, ordered alloys and semimetals, every crystal of over 24 atoms, and those with Pr, Nd or a noble gas.", "properties": {"work of separation": {"bar": "missed, with an error in a change of 1.18 J/m², against a bar of 0.45 and 1.44 for predicting no change", "least_change_taken_as_resolved": "1.45 J/m²"}, "contact potential": {"bar": "missed, with an error in a change of 0.41 eV, against a bar of 0.30 and 0.82 for predicting no change", "least_change_taken_as_resolved": "0.45 eV"}}}, "warnings": ["Nothing tests how far the two crystals would react in time, or whether this interface could be grown. Other faces, endings or oxygen contents can give very different values."], "substrate": {"formula": "VB2", "space_group": "P6/mmm", "lattice_lengths_A": [2.986, 2.986, 3.008], "face": "(10-11)", "cells_in_the_ending": 1, "outer_planes_before_relaxing": "B, V at 0.3 Å, B at 0.7 Å, B at 2.0 Å", "on_the_relaxed_bare_face": "each element's outermost atom lies at a depth of 0.0 Å for B and 0.4 Å for V", "bare_work_function_eV": 4.72}, "film": {"formula": "Mo", "space_group": "Im-3m", "lattice_lengths_A": [3.149, 3.149, 3.149], "face": "(111)", "cells_in_the_ending": 1, "outer_planes_before_relaxing": "Mo, Mo at 0.9 Å, Mo at 1.8 Å, Mo at 2.7 Å", "note": "The lattice lengths are the unstrained crystal's, and the bare levels the strained film's.", "bare_work_function_eV": 4.0}, "fit": "4 cells of Mo(111) on 6 of VB₂(10-11), with [1-21] along [10-1-2], in 71.1 Å² and 160 atoms; the film is strained by +2.9% and +0.6% in the plane and −1.1% along its normal", "values": {"work_of_separation_J_per_m2": 4.07, "shortest_distance_across_A": 2.04, "contact_potential_eV": -0.72}, "standard_errors": {}, "definitions": {"work_of_separation_J_per_m2": "The energy to part the interface into two relaxed slabs, with the film still strained.", "shortest_distance_across_A": "The shortest distance between an atom of the substrate and one of the film.", "contact_potential_eV": "The film's work function less the substrate's, on the bare faces that join."}, "search": ["the learned potential PET-MAD, with D3's dispersion, relaxed 32 placings, and has a work of separation of 4.55 J/m² for this one", "VB₂ ends, before relaxing and in one cell of its face, in B, V at 0.3 Å, B at 0.7 Å, B at 2.0 Å"], "other_endings": [], "bonding": "shortest distance across 2.04 Å (Mo–B, the film's atom first); contacts within 1.17 times their covalent radii and 0.7 Å of both atoms' shortest: Mo–B 23.9 per nm² at 2.04–2.67 Å, Mo–V 7.0 per nm² at 2.80–3.02 Å", "structure": {"cell_A": [[0.0, 7.933, 0.0], [-8.957, 0.0, 0.0], [0.0, 0.0, 35.84]], "symbols": "B V B B V B B V B B V B B V B B V B B V B B V B B V B B V B B V B B V B B V B B V B B V B B V B B V B B V B B V B B V B B V B B V B B V B B V B B V B B V B B V B B V B B V B B V B B V B B V B B V B B V B B V B B V B Mo Mo Mo Mo Mo Mo Mo Mo Mo Mo Mo Mo Mo Mo Mo Mo Mo Mo Mo Mo Mo Mo Mo Mo Mo Mo Mo Mo Mo Mo Mo Mo Mo Mo Mo Mo Mo Mo Mo Mo Mo Mo Mo Mo Mo Mo Mo Mo Mo Mo Mo Mo", "substrate_atoms": 108, "positions_from_the_learned_potential_A": [[-5.97, 1.21, 6.81], [-5.97, 3.56, 7.23], [-4.48, 1.85, 7.23], [-4.48, 2.91, 8.73], [-5.97, 1.21, 9.1], [-5.97, 3.47, 9.39], [-4.48, 0.62, 10.7], [-4.48, 2.88, 11.02], [-5.97, 1.17, 11.35], [-5.97, 2.3, 12.66], [-4.48, 0.6, 12.96], [-4.48, 2.85, 13.29], [-5.98, 0.01, 14.6], [-5.97, 2.28, 14.91], [-4.48, 0.58, 15.22], [-4.48, 1.68, 16.57], [-5.93, 7.9, 16.8], [-5.89, 2.34, 17.17], [-7.46, 5.18, 6.81], [-7.46, 7.53, 7.23], [-5.97, 5.82, 7.23], [-5.97, 6.87, 8.73], [-7.46, 5.17, 9.1], [-7.46, 7.44, 9.39], [-5.97, 4.59, 10.7], [-5.97, 6.84, 11.02], [-7.46, 5.14, 11.35], [-7.46, 6.26, 12.66], [-5.98, 4.56, 12.96], [-5.98, 6.83, 13.29], [-7.47, 3.97, 14.62], [-7.47, 6.24, 14.93], [-5.98, 4.54, 15.23], [-5.97, 5.63, 16.62], [-7.45, 3.94, 16.88], [-7.42, 6.22, 17.27], [-2.98, 1.21, 6.81], [-2.99, 3.56, 7.23], [-1.49, 1.85, 7.23], [-1.49, 2.91, 8.73], [-2.98, 1.21, 9.1], [-2.99, 3.47, 9.39], [-1.49, 0.62, 10.7], [-1.49, 2.88, 11.02], [-2.99, 1.17, 11.35], [-2.99, 2.3, 12.66], [-1.49, 0.6, 12.98], [-1.49, 2.85, 13.31], [-2.98, 0.01, 14.6], [-2.98, 2.28, 14.91], [-1.49, 0.56, 15.29], [-1.51, 1.68, 16.6], [-3.03, 7.9, 16.8], [-3.07, 2.34, 17.17], [-4.48, 5.18, 6.81], [-4.48, 7.53, 7.23], [-2.99, 5.82, 7.23], [-2.99, 6.87, 8.73], [-4.48, 5.17, 9.1], [-4.48, 7.44, 9.39], [-2.99, 4.59, 10.7], [-2.99, 6.84, 11.02], [-4.48, 5.14, 11.35], [-4.48, 6.26, 12.66], [-2.98, 4.56, 12.96], [-2.98, 6.83, 13.29], [-4.48, 3.99, 14.56], [-4.48, 6.24, 14.83], [-2.97, 4.54, 15.23], [-2.99, 5.63, 16.62], [-4.48, 3.96, 16.68], [-4.48, 6.3, 16.89], [-8.96, 1.21, 6.81], [-0.0, 3.56, 7.23], [-7.46, 1.85, 7.23], [-7.46, 2.91, 8.73], [-8.96, 1.21, 9.1], [-8.96, 3.47, 9.39], [-7.46, 0.62, 10.7], [-7.46, 2.88, 11.02], [-8.96, 1.17, 11.35], [-0.0, 2.3, 12.66], [-7.47, 0.6, 12.98], [-7.47, 2.85, 13.31], [-0.0, 0.01, 14.64], [-0.0, 2.27, 14.96], [-7.47, 0.56, 15.29], [-7.45, 1.68, 16.6], [-8.96, 7.9, 16.92], [-0.0, 2.21, 17.4], [-1.49, 5.18, 6.81], [-1.49, 7.53, 7.23], [-8.96, 5.82, 7.23], [-8.96, 6.87, 8.73], [-1.49, 5.17, 9.1], [-1.49, 7.44, 9.39], [-0.0, 4.59, 10.7], [-0.0, 6.84, 11.02], [-1.49, 5.14, 11.35], [-1.49, 6.26, 12.66], [-8.96, 4.56, 12.98], [-8.96, 6.82, 13.32], [-1.48, 3.97, 14.62], [-1.48, 6.24, 14.93], [-0.0, 4.52, 15.29], [-0.0, 5.66, 16.59], [-1.5, 3.94, 16.88], [-1.54, 6.22, 17.28], [-4.48, 5.59, 29.03], [-6.72, 4.27, 28.31], [-4.48, 2.96, 27.62], [-4.48, 5.6, 26.63], [-6.72, 4.28, 25.76], [-4.48, 2.96, 24.87], [-4.48, 5.61, 23.92], [-6.71, 4.28, 23.0], [-4.48, 2.96, 22.09], [-4.48, 5.6, 21.28], [-6.69, 4.29, 20.35], [-4.48, 2.93, 19.21], [-4.48, 5.73, 18.82], [-8.95, 5.59, 29.03], [-2.24, 4.27, 28.31], [-8.96, 2.96, 27.62], [-8.96, 5.6, 26.63], [-2.24, 4.28, 25.76], [-0.0, 2.96, 24.87], [-0.0, 5.61, 23.92], [-2.25, 4.28, 23.0], [-8.96, 2.97, 22.18], [-8.96, 5.63, 21.33], [-2.26, 4.29, 20.35], [-8.96, 3.11, 19.56], [-8.96, 5.6, 18.78], [-6.71, 1.62, 29.03], [-8.95, 0.3, 28.31], [-6.72, 6.93, 27.62], [-6.72, 1.64, 26.63], [-8.96, 0.31, 25.76], [-6.72, 6.93, 24.87], [-6.72, 1.64, 23.92], [-0.0, 0.33, 23.03], [-6.71, 6.94, 22.15], [-6.7, 1.66, 21.28], [-8.96, 0.29, 20.43], [-6.78, 6.95, 19.46], [-7.07, 1.6, 18.78], [-2.24, 1.62, 29.03], [-4.48, 0.3, 28.31], [-2.24, 6.93, 27.62], [-2.24, 1.64, 26.63], [-4.48, 0.31, 25.76], [-2.24, 6.93, 24.87], [-2.24, 1.64, 23.92], [-4.48, 0.31, 22.97], [-2.25, 6.94, 22.15], [-2.26, 1.66, 21.28], [-4.48, 0.36, 20.27], [-2.18, 6.95, 19.46], [-1.89, 1.6, 18.78]], "relaxed_positions_A": [[-5.97, 1.21, 6.81], [-5.97, 3.56, 7.23], [-4.48, 1.85, 7.23], [-4.48, 2.91, 8.73], [-5.97, 1.21, 9.1], [-5.97, 3.47, 9.39], [-4.48, 0.62, 10.7], [-4.48, 2.88, 11.02], [-5.97, 1.17, 11.35], [-5.97, 2.3, 12.66], [-4.48, 0.6, 12.96], [-4.48, 2.86, 13.3], [-5.98, 0.01, 14.61], [-5.97, 2.28, 14.93], [-4.48, 0.58, 15.23], [-4.48, 1.69, 16.57], [-5.94, 7.91, 16.82], [-5.89, 2.34, 17.22], [-7.46, 5.18, 6.81], [-7.46, 7.53, 7.23], [-5.97, 5.82, 7.23], [-5.97, 6.87, 8.73], [-7.46, 5.17, 9.1], [-7.46, 7.44, 9.39], [-5.97, 4.59, 10.7], [-5.97, 6.84, 11.02], [-7.46, 5.14, 11.35], [-7.46, 6.26, 12.66], [-5.98, 4.57, 12.97], [-5.98, 6.82, 13.31], [-7.47, 3.98, 14.64], [-7.47, 6.25, 14.96], [-5.98, 4.54, 15.27], [-5.98, 5.64, 16.67], [-7.43, 3.95, 16.9], [-7.44, 6.25, 17.32], [-2.98, 1.21, 6.81], [-2.99, 3.56, 7.23], [-1.49, 1.85, 7.23], [-1.49, 2.91, 8.73], [-2.98, 1.21, 9.1], [-2.99, 3.47, 9.39], [-1.49, 0.62, 10.7], [-1.49, 2.88, 11.02], [-2.99, 1.17, 11.35], [-2.99, 2.3, 12.66], [-1.49, 0.6, 12.98], [-1.49, 2.85, 13.33], [-2.98, 0.01, 14.61], [-2.98, 2.28, 14.93], [-1.49, 0.58, 15.31], [-1.5, 1.7, 16.64], [-3.02, 7.91, 16.82], [-3.07, 2.34, 17.22], [-4.48, 5.18, 6.81], [-4.48, 7.53, 7.23], [-2.99, 5.82, 7.23], [-2.99, 6.87, 8.73], [-4.48, 5.17, 9.1], [-4.48, 7.44, 9.39], [-2.99, 4.59, 10.7], [-2.99, 6.84, 11.02], [-4.48, 5.14, 11.35], [-4.48, 6.26, 12.66], [-2.98, 4.57, 12.97], [-2.98, 6.82, 13.31], [-4.48, 3.99, 14.59], [-4.48, 6.25, 14.86], [-2.97, 4.54, 15.27], [-2.98, 5.64, 16.67], [-4.48, 3.95, 16.73], [-4.48, 6.32, 16.93], [-8.96, 1.21, 6.81], [-0.0, 3.56, 7.23], [-7.46, 1.85, 7.23], [-7.46, 2.91, 8.73], [-8.96, 1.21, 9.1], [-8.96, 3.47, 9.39], [-7.46, 0.62, 10.7], [-7.46, 2.88, 11.02], [-8.96, 1.17, 11.35], [0.0, 2.3, 12.66], [-7.47, 0.6, 12.98], [-7.47, 2.85, 13.33], [-0.0, 0.02, 14.64], [-0.0, 2.29, 14.99], [-7.47, 0.58, 15.31], [-7.46, 1.7, 16.64], [-8.96, 7.91, 16.89], [-0.0, 2.21, 17.45], [-1.49, 5.18, 6.81], [-1.49, 7.53, 7.23], [-8.96, 5.82, 7.23], [-8.96, 6.87, 8.73], [-1.49, 5.17, 9.1], [-1.49, 7.44, 9.39], [-0.0, 4.59, 10.7], [0.0, 6.84, 11.02], [-1.49, 5.14, 11.35], [-1.49, 6.26, 12.66], [-8.96, 4.56, 12.98], [-8.96, 6.82, 13.33], [-1.48, 3.98, 14.64], [-1.48, 6.25, 14.96], [-0.0, 4.53, 15.34], [-0.0, 5.67, 16.64], [-1.52, 3.95, 16.9], [-1.52, 6.25, 17.32], [-4.47, 5.56, 29.11], [-6.71, 4.24, 28.39], [-4.48, 2.93, 27.7], [-4.48, 5.58, 26.71], [-6.72, 4.25, 25.84], [-4.48, 2.93, 24.95], [-4.48, 5.58, 24.0], [-6.71, 4.26, 23.11], [-4.48, 2.95, 22.2], [-4.48, 5.58, 21.37], [-6.68, 4.28, 20.45], [-4.48, 2.94, 19.35], [-4.48, 5.73, 18.87], [-8.95, 5.56, 29.11], [-2.24, 4.24, 28.39], [-8.96, 2.93, 27.7], [-8.95, 5.58, 26.71], [-2.24, 4.25, 25.84], [0.0, 2.93, 24.95], [-0.0, 5.58, 24.0], [-2.25, 4.26, 23.11], [-8.96, 2.96, 22.28], [-8.96, 5.62, 21.42], [-2.27, 4.28, 20.45], [-8.96, 3.11, 19.65], [-8.96, 5.6, 18.85], [-6.71, 1.6, 29.11], [-8.95, 0.28, 28.39], [-6.72, 6.9, 27.7], [-6.72, 1.61, 26.71], [-8.96, 0.28, 25.84], [-6.72, 6.9, 24.95], [-6.72, 1.61, 24.0], [-0.0, 0.31, 23.14], [-6.71, 6.92, 22.24], [-6.7, 1.64, 21.36], [-8.96, 0.3, 20.5], [-6.75, 6.93, 19.55], [-7.07, 1.58, 18.83], [-2.23, 1.6, 29.11], [-4.48, 0.28, 28.39], [-2.24, 6.9, 27.7], [-2.24, 1.61, 26.71], [-4.48, 0.28, 25.84], [-2.24, 6.9, 24.95], [-2.24, 1.61, 24.0], [-4.48, 0.3, 23.09], [-2.25, 6.92, 22.24], [-2.26, 1.64, 21.36], [-4.48, 0.37, 20.41], [-2.2, 6.93, 19.55], [-1.89, 1.58, 18.83]], "largest_force_eV_per_A": 0.065}, "run_times": ["structure search with the learned potential PET-MAD and D3 (160 atoms): 305 s on 16 vCPUs (AMD EPYC).", "r²SCAN+rVV10 relaxation of a slab in our DFT code, 3 runs (52 to 160 atoms): 52 to 299 s each on 16 vCPUs (AMD EPYC).", "r²SCAN+rVV10 single point of a slab in our DFT code, 3 runs (52 to 160 atoms): 35 to 278 s each on 16 vCPUs (AMD EPYC, Intel Xeon)."]}